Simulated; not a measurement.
{"title": "A matched pair for the selective deposition of HfO₂: Hf(NO₃)₄, with no inhibitor, on Cu(111) and on HfO₂", "precursor": "Hf(NO₃)₄ [tetrakis(nitrato)hafnium]", "series": ["Selective deposition: each precursor, with no inhibitor, on two surfaces. The first is bare Cu(111), and the second is amorphous HfO₂ with 6.7 OH per nm²", "Selective deposition: Hf(NO₃)₄ [tetrakis(nitrato)hafnium], with no inhibitor, on two surfaces. The first is bare Cu(111), and the second is each member in turn"], "method": "Plane-wave PAW DFT, on periodic slabs. Learned potentials quenched any glass and proposed the poses and paths, and r²SCAN+rVV10 refined the lowest, so it gives the structures, bond lengths and charges. The other functionals' energies are single points on those structures, with hybrids only where the slab has a gap. A lower pose or path may exist, and only a few sorts of first reaction were searched.", "known_errors": "Such calculations failed our test of whether they predict a measured selectivity. A kinetic rule, which we fixed beforehand, turned their energies into a call of growth on one surface, on the other, or with no selectivity. It was right for 22 of 50 published cases (44%), where always saying “no selectivity” is right for 25. Of the 25 selective cases it got 6 and had 3 backwards, and it called 9 of the other 25 selective. Where all the functionals agreed it was right for 19 of 38. On 24 further cases it got 11, as does that same guess. This tests the slabs, the energies and that rule together, and says nothing of any one energy's accuracy. The simpler comparisons of rates that are given here weren't tested themselves, and neither they nor the methods' agreement should be read as a forecast of whether or where a film grows. Each surface is one small, ideal patch, which is taken to stay as it is. A rate is that of the most reactive site that was found, however scarce, so a face with few such sites can seem as reactive as one with many. Steps, grain boundaries, dirt, later reactions, the precursor's decomposition in the gas and the growth of nuclei are left out, so a ratio of first steps' rates isn't a film's selectivity. This method's transition states missed our check against measurements: r²SCAN+rVV10 put 18 of 19, mostly of small molecules on silicon and metals, lower against the gas than experiments do, and was off by 0.38 eV on average (76% of their mean size, or 3.7 decades in a rate at 250 °C), and rev-vdW-DF2 by 0.30 eV (59%). A second check judged r²SCAN+rVV10's mean errors by pass marks that we fixed beforehand. Its measurements are mostly of small molecules, and its desorptions mostly of weakly bound ones, near 200 K. The 55 free-energy barriers to desorption from metals were 22% off, mostly too high, which passes, but is no better than guessing one value for all (rev-vdW-DF2 was 30% off, mostly too low, and misses). Without Au and Ag r²SCAN+rVV10's error is 32%, which would miss. The 31 on bare oxides and graphite were 18% off, which passes (rev-vdW-DF2 was 29% off, and misses). The 20 prefactors of desorption were 1.5 decades off, mostly too high, which only just passes, but is no better than guessing one value for all. The 16 free-energy barriers to a first reaction on metals were 26% off, mostly too low, which misses (rev-vdW-DF2 was 26% off, mostly too low, and misses). The 14 free-energy barriers to a layer's decomposition on metals were 51% off, mostly too high, which misses, and is no better than guessing one value for all (rev-vdW-DF2 was 50% off, and misses). The worst was four times too high, in a perfect layer that left its fragments no free site, and 3 more layers gave no value. The 10 chances that a precursor reacts at a collision were 4.2 decades off, too high in 8, which misses, and is no better than guessing one value for all (rev-vdW-DF2 was 4.0 decades off, too high in 8, and misses). About half of those references are our estimates from the dose that saturates a face, whereas the calculation is for its best site. The 12 chances that H₂ or CH₄ reacts at a collision with a metal were 1.6 decades off, too high in 12, which passes (rev-vdW-DF2 was 1.0 decades off, too high in 10, and passes). The 43 full layers' densities were 27% off, which misses. On metals the outcome was right for 42 of 43 molecules that react on heating, and 18 of 27 that leave whole, which misses. Another 5 of its slowest cases hadn't ended. No rate was checked for a precursor of Mo, Ru or Hf, on a native oxide, or for any precursor on a layer.", "definitions": "Energies are electronic ones, in eV, with no zero-point term. A binding energy, a top and a reaction energy count from the surface and the molecule apart, and are negative where they lie lower. A reaction's top is its highest saddle, or what stands in for one, and its products may lie higher still. Its barrier is that top above the whole molecule's bound state, as it's given. No barrier was searched between that state and the gas or a path's start, so the desorption barrier is taken as the binding's size. A reaction's values are those of the site where its path was followed, and its product may lie lower at another. A table of the fastest reaction's rates takes each method's own fastest at each temperature. A star marks what is bound to the surface, and ·H a molecule or ligand that has taken up a hydrogen.", "rates": {"about": "Rates are by transition-state theory, from each named method's energies on r²SCAN+rVV10's structures, with a value for each temperature. The spread is the range of the methods' logarithms. rev-vdW-DF2 and optB88-vdW are close kin, so their agreement shows little. Gases are ideal, with their translation, rigid rotation, symmetry number and spin. Calculated vibrations are r²SCAN+rVV10's harmonic ones, of the whole molecule and of the surface's light atoms that it engages. A small imaginary one counts as real, and any under 50 cm⁻¹ is raised to that. Every site is taken to cover 0.2 nm², to match the calculated one, to ignore its neighbours and to trap each molecule that strikes it while it's empty. Desorption follows from that by detailed balance. “At once” marks a constant over kT/h, about 10¹³ s⁻¹, where this theory fails and no spread is given. A reaction's rate is how fast an unreacted site is converted for good, if that were its only reaction. A product can fall back until its by-product leaves, or until a further step uses it up, which is assumed to take a second. Only the time that a site spends unreacted is counted, so a rate can exceed that step's. A reaction with no barrier, whose product lies below the bound molecule, is taken straight from the gas, with no wait as that molecule, so its rate is an upper limit. The rate includes the wait for a molecule, so it can't exceed the collisions, and methods that all reach that limit may still differ on the barrier. Tunnelling, other conformers and a weakly bound molecule's free gliding are left out, so the spread isn't the whole error. These are single steps on an ideal face, and not rates of growth.", "celsius": [150, 250, 350], "pressures_Pa": {"precursor": 10}}, "surfaces": {"Cu(111)": {"is": "bare Cu(111)", "work_function_eV": {"r²SCAN+rVV10": 4.93}}, "HfO₂": {"is": "amorphous HfO₂ with 6.7 OH per nm²", "note": "This is one patch of 1.2 nm² of one glass, whose sites differ from each other and from other patches'.", "slab's_band_edges_from_the_vacuum_eV": {"r²SCAN+rVV10": {"highest_filled": -5.69, "lowest_empty": -1.4}, "HSE06-D3(BJ)": {"highest_filled": -6.39, "lowest_empty": -1.07}}}}, "precursor_on_the_clean_surfaces": {"Cu(111)": {"cell": "0.88 nm², 64 atoms before the gas, 4×4 k-points and 540 eV", "doubts": ["Some of these results are doubtful; see the notes after them."], "whole_molecule": {"held_by": "5 bonds between its O and the face's Cu", "shortest_distances_Å": {"its O to the face's Cu": 1.96}, "its_most_stretched_bond": "N–O, by 22%", "bader_charge_of_the_bound_molecule_e": -1.46, "binding_energy_eV": {"r²SCAN+rVV10": -1.46, "rev-vdW-DF2": -0.7, "optB88-vdW": -1.02, "spread": "0.76 eV (52%)"}, "vibrations": "calculated", "desorption": {"log10_prefactor_per_second_at_250_C": 18.3, "log10_rate_constant_per_second": {"r²SCAN+rVV10": [1.0, 4.4, 6.6], "rev-vdW-DF2": [10.1, 11.7, 12.8], "optB88-vdW": [6.3, 8.6, 10.2], "spread": [9.1, 7.3, 6.2]}}}, "fastest_reaction_by_r²SCAN+rVV10_at_250_C": {"equation": "Hf(NO₃)₄ → HfN₄O₁₂*, with its ring open", "doubts": ["Some of these results are doubtful; see the notes after them."], "sort": "scission of its N–O bond", "bader_charge_of_the_gas's_atoms_at_its_end_e": -1.49, "reaction_energy_eV": {"r²SCAN+rVV10": -3.5, "rev-vdW-DF2": -2.69, "optB88-vdW": -3.04, "spread": "0.81 eV (23%)"}, "vibrations": "calculated", "notes_on_the_results": {"doubts": ["No barrier was found on the path to its product, so its rate is an upper limit.", "Its reaction energy is that of a lower form of the product, to which no way was calculated."]}}, "log10_rate_of_the_fastest_reaction_per_site_per_second": {"r²SCAN+rVV10": [4.1, 4.0, 4.0], "rev-vdW-DF2": [4.1, 4.0, 4.0], "optB88-vdW": [4.1, 4.0, 4.0], "spread": [0.0, 0.0, 0.0]}, "notes_on_the_results": {"doubts": ["The bound molecule has a bond far longer than in the gas (N–O, by 22%), so it's only loosely called whole."]}}, "HfO₂": {"cell": "1.19 nm², 105 atoms before the gas, 1×1 k-points and 540 eV", "doubts": ["Some of these results are doubtful; see the notes after them."], "whole_molecule": {"held_by": "1 bond between its Hf and the face's O, 1 bond between its O and the face's Hf and 3 hydrogen bonds between its O and the face's H", "shortest_distances_Å": {"its Hf to the face's O": 2.08, "its O to the face's Hf": 2.61, "its O to the face's H": 1.91}, "its_most_stretched_bond": "Hf–O, by 6%", "bader_charge_of_the_bound_molecule_e": -0.21, "binding_energy_eV": {"r²SCAN+rVV10": -2.53, "rev-vdW-DF2": -2.03, "optB88-vdW": -2.38, "HSE06-D3(BJ)": -2.46, "ωB97M-V": -2.56, "spread": "0.53 eV (21%)"}, "vibrations": "calculated", "desorption": {"log10_prefactor_per_second_at_250_C": 20.7, "log10_rate_constant_per_second": {"r²SCAN+rVV10": [-8.3, -2.8, 1.0], "rev-vdW-DF2": [-2.4, 2.0, 5.0], "optB88-vdW": [-6.6, -1.3, 2.2], "HSE06-D3(BJ)": [-7.5, -2.1, 1.5], "ωB97M-V": [-8.7, -3.1, 0.7], "spread": [6.3, 5.1, 4.3]}}}, "fastest_reaction_by_r²SCAN+rVV10_at_250_C": {"equation": "O–H* + Hf(NO₃)₄ → O–Hf(NO₃)₃* + HNO₃", "sort": "exchange of its NO₃ with the face's O–H", "lengths_at_its_top_Å": {"O–H, parting": 0.97, "H–O, forming": 1.98, "Hf–O, forming": 2.17}, "barrier_eV": {"r²SCAN+rVV10": 0.96, "rev-vdW-DF2": 0.89, "optB88-vdW": 0.86, "HSE06-D3(BJ)": 0.97, "ωB97M-V": 0.91, "spread": "0.11 eV (11%)"}, "top_eV": {"r²SCAN+rVV10": -1.57, "rev-vdW-DF2": -1.14, "optB88-vdW": -1.52, "HSE06-D3(BJ)": -1.49, "ωB97M-V": -1.65, "spread": "0.51 eV (32%)"}, "reaction_energy_with_the_by_product_in_the_gas_eV": {"r²SCAN+rVV10": -1.39, "rev-vdW-DF2": -1.08, "optB88-vdW": -1.32, "HSE06-D3(BJ)": -1.43, "ωB97M-V": -1.44, "spread": "0.36 eV (26%)"}, "desorption_barrier_of_the_by_product_eV": {"r²SCAN+rVV10": 0.4, "rev-vdW-DF2": 0.23, "optB88-vdW": 0.39, "HSE06-D3(BJ)": 0.26, "ωB97M-V": 0.46, "spread": "0.23 eV (58%)"}, "vibrations": "calculated", "log10_prefactor_per_second_at_250_C": 13.1}, "log10_rate_of_the_fastest_reaction_per_site_per_second": {"r²SCAN+rVV10": [3.7, 3.4, 4.0], "rev-vdW-DF2": [3.3, 3.8, 3.9], "optB88-vdW": [3.3, 3.9, 4.0], "HSE06-D3(BJ)": [3.8, 3.4, 4.0], "ωB97M-V": [3.9, 3.7, 4.0], "spread": [0.6, 0.5, 0.1]}, "other_reactions": [{"equation": "Hf(NO₃)₄ → Hf(NO₃)₃* + NO₃* (one of its paths)", "doubts": ["Some of these results are doubtful; see the notes after them."], "r²SCAN+rVV10": {"reaction_energy_eV": -2.81}, "notes_on_the_results": {"doubts": ["At 250 °C its product mostly falls back.", "Its saddle is that of one stage of the reaction, and wasn't joined to the reactants and the product, so a higher one may lie on the way."]}}, {"equation": "Hf(NO₃)₄ → Hf(NO₃)₃* + NO₃* (one of its paths)", "notes_on_the_results": {"doubts": ["No path was found."]}}], "notes_on_the_results": {"doubts": ["The lowest pose, at -2.86 eV in r²SCAN+rVV10, has one of the molecule's own bonds open. It isn't taken as the bound molecule, as a reaction's path opens such a bond on its way. That can be easy, and a molecule that settles in that pose is held more firmly, and may face higher barriers, than is given.", "No result was reached for scission of its Hf–NO₃ bond, which might be fast."]}}}, "comparison": {"about": "These are calculated steps on ideal slabs, and no forecast of whether or where a film grows, even where the methods agree. A rule that we built on such steps called 22 of 50 published cases of selective deposition rightly (44%), where always saying “no selectivity” gets 25. What follows comes from the same states as the rates above. The precursor's uptake is how often an empty site gains it for at least a second. Where the bound molecule stays that long, every collision is assumed to count, less any that a calculated saddle before that state turns back. Otherwise it's the collisions times the chance of its likeliest reaction that leaves its central atom there. It has a range where a product can fall back or carry that atom off, or where the whole molecule, if it ignored its neighbours, would fill most sites but leaves within a second, as the further step that uses that state up takes a second or no time. Where r²SCAN+rVV10 has a by-product leave within that second, its calculated exit is the further step, and gives no range.", "log10_of_the_precursor's_uptake_on_Cu(111)_over_that_on_HfO₂": {"r²SCAN+rVV10": [0.0, 0.0, 0.0], "rev-vdW-DF2": [0.0, 0.0, 0.1], "optB88-vdW": [0.0, 0.0, 0.0], "spread": [0.0, 0.0, 0.1]}, "at_250_C": "By r²SCAN+rVV10, on Cu(111) the precursor is taken up by reacting (Hf(NO₃)₄ → HfN₄O₁₂*, with its ring open), at about 10^4 s⁻¹. On Cu(111) DFT didn't search for a barrier on the way to that path's start, so the rate may be too high. On HfO₂ the precursor binds by 2.5 eV and stays, and is assumed to be taken up at every collision, which is an upper limit, as any barrier on its way in is left out. Its calculated uptake is within tenfold on the two by all 3 methods. It's over 1 s⁻¹ on both by all 3 methods."}, "run_times": {"about": "Measured hours of all the calculations that this pair draws on, most of which other records share. A card is a GPU.", "programs": ["dft", "dft", "PET-MAD-S 1.6.0", "dft-python", "simple-dftd3 1.7"], "r²SCAN+rVV10": {"core_hours": 492.68, "card_hours": 0.11}, "rev-vdW-DF2": {"core_hours": 24.72}, "optB88-vdW": {"core_hours": 15.41}, "HSE06-D3(BJ)": {"core_hours": 66.85, "card_hours": 0.01}, "ωB97M-V": {"core_hours": 170.42, "card_hours": 0.02}, "searches, and other runs": {"core_hours": 209.43, "card_hours": 0.15}}}